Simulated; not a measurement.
{"formula": "Ni2RhPt", "space_group": "P4/mmm", "property": "electric field gradients and quadrupole couplings", "method": {"name": "r²SCAN", "program": "our DFT code", "known_error": "These runs use our DFT code's usual PAW data, as the ground state did."}, "notes": ["The gradients are for atoms at rest. Vzz is the tensor's principal value of largest size. A coupling is the size of eQVzz/h, for the isotope's tabulated quadrupole moment Q (Stone, IAEA, INDC(NDS)-0833, 2021).", "Spin–orbit coupling is left out, which can move the gradients at and beside Pt. In our tests it moved some heavy elements' by next to nothing, and Bi's in Bi₂Se₃ by over half.", "We haven't compared a gradient at Pt with measurement, so the known error doesn't cover it.", "The gradients are those of the magnetic state, whose order, uneven filling of the orbitals or slight distortion can give a site a gradient or an asymmetry that the structure's symmetry forbids. Where it makes a site's atoms differ, the largest is given. An NQR line leaves out the hyperfine field of that order, which would split it.", "The remaining notes are on the crystal's structure and ground state.", "The magnetic orders were compared without spin–orbit coupling, which is strong on Rh, and can change which is lowest.", "r²SCAN can give a metal moments that are too large, or that the real one lacks, and can choose the wrong order."], "caution": "Some of these results are doubtful; see the notes after them.", "values": {"sites": {"Ni": {"Vzz_1e21_V_per_m2": -1.41, "asymmetry": 0.0, "isotope": "61Ni", "quadrupole_coupling_size_MHz": 5.51, "highest_NQR_line_MHz": 2.76}, "Rh": {"Vzz_1e21_V_per_m2": -0.56, "asymmetry": 0.0}, "Pt": {"Vzz_1e21_V_per_m2": 8.92, "asymmetry": 0.0, "Vzz_axis": "along c"}}}, "structure": {"cell": {"a": 2.665, "c": 7.206}, "sites": [["Ni", "2g", 0, 0, 0.2449], ["Rh", "1c", 0.5, 0.5, 0], ["Pt", "1d", 0.5, 0.5, 0.5]], "relaxed_in": "r²SCAN", "starting_structure": "a calculated one from the Alexandria database"}, "ground_state": {"method": "r²SCAN", "program": "our DFT code", "energy_above_hull_meV_per_atom": 32, "magnetic_order": "ferromagnetic"}, "notes_on_the_results": {"notes": ["By Löwdin's projections in our DFT code, Pt's d orbitals hold 9.04 electrons, and dxy + dx²−y² − (dxz + dyz)/2 − dz² is −0.09, with z along the axis of Vzz. These counts move charge from anions to cations, so they compare only between sites with like neighbours, and to about 0.03 electron. A positive imbalance makes Vzz more positive, but uneven p orbitals, which aren't counted, often outweigh it.", "The gradient at Pt is what is left of large parts that cancel.", "The gradient at Ni is less sure than the known error says. In our repeats of gradients over 0.3 × 10²¹ V/m² that passed our other checks, our DFT code's and VASP's sizes differed by over a quarter at 17 of 48 sites of Ni, against 4% of the sites of most other elements.", "At Ni and Rh, a coarser mesh of k-points may change the gradient by up to a quarter, or by 0.04 × 10²¹ V/m² where it is small."]}, "run_times": {"this_property": ["Our DFT code, r²SCAN single point with electric field gradients (4 atoms, 19,404 k-points, spin-polarised): 95 s on 16 vCPUs (Intel Xeon).", "Our DFT code, r²SCAN single point with electric field gradients on a coarser k-mesh as a check (4 atoms, 7,744 k-points, spin-polarised): 1.7 min on 4 vCPUs (Intel Xeon).", "Our DFT code, r²SCAN single point (4 atoms, 4,056 k-points, spin-polarised): 1.7 min on 4 vCPUs (Intel Xeon).", "Together these used 39 vCPU-minutes."]}}